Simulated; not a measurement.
{"material": "amorphous Al₇₅Te₂₅ oxide", "nominal_atomic_percent": {"Al": 28.57, "O": 61.9, "Te": 9.52}, "how_its_cells_were_made": "The learned potential PET-MAD-S 1.6 cooled 6 melts of about 98 atoms (starting temperature 3100 to 3800 K) at 69 to 83 K/ps, with its pressure corrected to DFT's, to 45% of their starting temperature, and then to 300 K in a few ps. VASP, in r²SCAN+rVV10 without spin, then relaxed each glass's atoms and volume at 0 K. Springs kept the hot anions from pairing. So fast a quench leaves more disorder than a real glass has, and the composition may really crystallise or unmix.", "cells": 6, "density": {"method": "The volume that VASP's r²SCAN+rVV10 gave after the learned potential's quench.", "known_error": "It was 4% from the measured density (root mean square) in 45 oxide glasses and dense films.", "g_per_cm3": 4.01}, "thermal_conductivity": {"method": "Calculated by the harmonic theory of Allen and Feldman, in r²SCAN+rVV10 without spin, by our plane-wave PAW DFT code. That relaxed each cell's atoms again at its volume, to 0.003 eV/Å, and found its force constants by perturbation theory, at 500 eV and Γ. They were interpolated to 4×4×4 wavevectors, with the long-ranged forces of the Born charges. A mode's diffusivity sums its couplings to the others by the heat flux, and we gave that sum's delta function a Gaussian's standard deviation of 1.3 to 1.5 meV, which is four spacings of the lower half of the modes. The modes have Bose–Einstein statistics, and the structure is frozen at every temperature. Anharmonicity, the long free paths of sound waves, any electrons' heat and a film's interfaces are left out.", "known_error": "It usually reads low, and it failed its check on films. For about 55 bulk oxide glasses at room temperature, it gave a median 0.8 of the measured value, and 0.65 to 1.1 for eight in ten. About a quarter of those were measured as diffusivities, which we multiplied by our own heat capacities. For 19 oxide and nitride films the median was 0.8 too, but that range was 0.5 to 1.6, and it predicted the changes between one laboratory's films no better than assuming none. In–Zn and In–Ga–Zn oxides read 0.45 to 0.75, and no oxide of Hf or Zr could be checked. Other temperatures are nearly unchecked, and the cold values can be much lower still, as Si₃N₄'s was at 100 K.", "numerical_tests": "In tests on three to fourteen oxide cells each, other k-points, a higher cutoff or HSE06 moved the value at 300 K by under 2%. Twice the atoms moved Al₂O₃'s by 2%, and SiO₂'s by −1 ± 8%. VASP's force constants, with our own sum, agreed within 3% in two cells.", "cautions": ["Some of these results are doubtful; see the notes after them."], "at_300_k_w_per_m_k": 0.96, "its_standard_error_over_the_cells": 0.03, "by_cell_at_300_k_w_per_m_k": {"1": 0.988, "2": 0.87, "3": 1.04, "4": 0.997, "5": 0.891, "6": 0.968}, "thermal_diffusivity_at_300_k_mm2_per_s": 0.418, "by_temperature_w_per_m_k": {"100 K": 0.399, "150 K": 0.603, "200 K": 0.759, "250 K": 0.875, "300 K": 0.96, "400 K": 1.07, "500 K": 1.13, "600 K": 1.17}, "notes_on_the_results": {"cautions": ["In cell 5, some interpolated modes away from Γ are imaginary, and are left out."]}}, "minimum_thermal_conductivity": {"method": "Cahill and Pohl's formula, for comparison, with the speeds of sound from Voigt's averages of VASP's r²SCAN+rVV10 elastic constants. For those a learned potential proposed how the ions follow a strain.", "known_error": "For about 75 oxides and nitrides, the value at 300 K was a median 1.0 times the measured one, and 0.7 to 1.6 for eight in ten. Such cells' Young's moduli average about a fifth under the measured ones, so the speeds are probably a tenth low.", "longitudinal_and_transverse_speeds_km_per_s": [5.78, 3.28], "at_300_k_w_per_m_k": 1.1, "at_high_temperature_w_per_m_k": 1.3}, "thermodynamics": {"method": "Our harmonic sums over the same r²SCAN+rVV10 modes of our DFT code, at constant volume.", "known_error": "They weren't checked against measurements. They leave out anharmonicity, expansion, the glass transition and the configurational entropy.", "heat_capacity_j_per_g_k": {"100 K": 0.199, "150 K": 0.32, "200 K": 0.423, "250 K": 0.507, "300 K": 0.572, "400 K": 0.66, "500 K": 0.714, "600 K": 0.747}, "vibrational_entropy_at_300_k_j_per_k_and_mole_of_atoms": 16.0, "zero_point_energy_mev_per_atom": 82.8}, "vibrations": {"method": "Our sums over the same harmonic r²SCAN+rVV10 modes and Allen–Feldman diffusivities of our DFT code, with the cells pooled. A participation ratio is 1 where all atoms share a mode's energy equally.", "known_error": "They weren't checked against measurements. In four cells of various glasses, VASP's wavenumbers agreed within about 5 cm⁻¹ (root mean square). So small a cell describes the lowest band poorly, and overstates a localised mode's participation ratio.", "columns": ["per cent of the modes", "their mean diffusivity in mm²/s", "per cent of the conductivity at 300 K", "their mean participation ratio at Γ", "per cent of the infrared intensity at Γ, by the Born charges of every cell"], "by_wavenumber_per_cm": {"0 to 100": [6.1, 0.638, 13.5, 0.16, 0.6], "100 to 200": [13.1, 0.452, 19.8, 0.36, 3.3], "200 to 300": [14.8, 0.479, 22.1, 0.46, 6.8], "300 to 400": [14.2, 0.444, 17.7, 0.46, 10.6], "400 to 500": [11.7, 0.384, 10.9, 0.41, 13.2], "500 to 600": [11.1, 0.317, 7.2, 0.36, 15.9], "600 to 700": [9.7, 0.255, 4.1, 0.29, 18.6], "700 to 800": [8.8, 0.226, 2.6, 0.23, 15.8], "800 to 900": [7.0, 0.213, 1.5, 0.17, 10.4], "900 to 1000": [3.1, 0.168, 0.4, 0.07, 4.0], "1000 to 1100": [0.4, 0.076, 0.0, 0.03, 0.9]}}, "dielectric_response": {"method": "Perturbation theory in r²SCAN+rVV10 by our DFT code, on a shifted 2×2×2 mesh, with the ions' part from the harmonic modes at Γ. One soft mode can dominate that part in a cell, so these are medians over every cell.", "known_error": "These weren't themselves checked against measurements. In 356 oxide cells both constants were a median 2% above those of a method in VASP, whose static constant erred by about 25% against measured oxides. That one was 1.6 to 1.8 times too high for five of nine films with much La or Zr, and only 0.4 to 0.6 of the four highest measured constants, those of Nb₂O₅, SrTa₂O₆, LaLuO₃ and a bismuth borate.", "electronic_dielectric_constant": 3.31, "static_dielectric_constant": 10.9, "mean_born_charges_e": {"Al": 2.88, "O": -1.92, "Te": 3.84}}, "run_times": ["r²SCAN+rVV10 relaxation, perturbation theory with a field and Allen–Feldman sums in our DFT code, 6 runs (97 to 100 atoms): 348 to 453 s each on 16 vCPUs (AMD EPYC)."]}